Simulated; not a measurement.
{"formula": "BaSr(SeO3)2", "space_group": "R-3", "property": "band gap under pressure", "method": {"name": "r²SCAN, from cells of slightly less and more volume with the shape and atoms relaxed, at 0 K", "program": "dft", "known_error": "In our tests of r²SCAN on nine mostly stiff crystals without moments, the gap's dE/d ln V was on average 1.0 eV from the measured one and its dE/dP 7 meV per GPa, though a soft crystal's error per GPa can be many times that."}, "notes": ["The remaining notes are on the crystal's structure and ground state.", "The gap in r²SCAN is typically 20 to 30% too narrow, by our tests."], "caution": "Some of these results are doubtful; see the notes after them.", "structure": {"cell": {"a": 5.862, "c": 18.12}, "sites": [["Ba", "3a", 0, 0, 0], ["Sr", "3b", 0, 0, 0.5], ["Se", "6c", 0, 0, 0.2084], ["O", "18f", 0.034, 0.2795, 0.2475]], "relaxed_in": "r²SCAN", "starting_structure": "a calculated one from the Alexandria database"}, "values": {"gap_slope_with_pressure_meV_per_GPa": 6.5, "gap_slope_with_log_volume_eV": -0.28, "least_direct_gap_slope_with_log_volume_eV": -1.12, "hydrostatic_bulk_modulus_GPa": 43.1}, "ground_state": {"method": "r²SCAN", "program": "dft", "energy_above_hull_meV_per_atom": 95, "band_gap_eV": 4.72, "magnetic_order": "none"}, "notes_on_the_results": {"notes": ["With 2% less and more volume (steps of 0.02 in ln V), and the shape and atoms relaxed, the pressure changes by +0.90 and −0.82 GPa, which is a bulk modulus of 43.1 GPa. Each 1% of volume changes a by 0.05% and c by 0.91%.", "The r²SCAN gap changes by +5 meV when squeezed and by −7 meV when stretched, so dE/d ln V is −0.28 eV and dE/dP is 6.5 meV per GPa.", "The least direct gap changes by +22 meV when squeezed and by −22 meV when stretched, so its dE/d ln V is −1.12 eV and its dE/dP is 26.0 meV per GPa.", "A slope of under 1 eV in the volume is within the method's error, so even its sign is unsure."]}, "run_times": {"this_property": ["r²SCAN relaxation in a fixed cell, 5 runs (10 atoms, 245 k-points): from 6 s (1 step) to 10 s (4 steps) on 16 vCPUs (AMD EPYC), summing to 42 s.", "r²SCAN single point with band energies, 3 runs (10 atoms, 4×4×4 k-mesh, bands at 38 k-points): 8 to 13 s each on 4 vCPUs (AMD EPYC), summing to 30 s.", "Together these used 13 vCPU-minutes."]}}